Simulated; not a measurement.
{"formula": "SrGeOSe2", "space_group": "P2_12_12_1", "property": "barrier to an ion's migration", "of": {"ion": "Sr", "charge": 2, "mechanism": "vacancy", "path": "the easiest"}, "method": {"name": "HSE06 in a supercell, on paths from nudged elastic bands in the learned potential PET-MAD", "program": "The DFT code, with UPET 0.3.1 and ASE 3.30 for the paths", "known_error": "In our tests on 21 barriers of charged defects in insulators, nearly all of them vacancies, HSE06 missed the measured one by 0.16 eV on average and was too low in 17, where r²SCAN missed by 0.13 eV."}, "notes": ["The barrier is the least energy, above the lowest form of one isolated vacancy, at which the hops that were found join into an endless path. The energy to make the vacancy, its binding to other defects, and zero-point motion are left out.", "The supercell has 80 atoms and repeats every 12.6 Å, with the crystal's lattice held. The vacancy is made by removing Sr²⁺, against a uniform background charge, so no polaron goes with it. The lattice is r²SCAN's, and HSE06's own could give another barrier. The potential has no notion of charge, so its own energies may be those of another charge.", "The potential's own figures and the size corrections come from structures that the learned potential PET-MAD relaxed and DFT didn't. The potential was trained on r²SCAN, and has no notion of charge.", "Each energy has its own size correction, for the strain between the defect and its periodic copies, which the potential finds in a cell of 320 atoms. By a sum over point charges, the charge's interaction with its copies makes the barrier too high by about 0.6 eV divided by the static permittivity, which wasn't calculated.", "HSE06 samples the supercell's whole zone with one special k-point.", "The search follows a limited number of forms and hops, and can miss a lower path.", "Fixed settings of the search for hops, unless a run says otherwise: BFGS relaxes the defect's forms to 0.015 eV/Å or for 150 steps, whichever comes first. Each hop is first relaxed halfway along, in up to 5 of the roomiest ways past the atoms in between. Only hops that may bear on a barrier, and a few more, get a band, by one of those ways. Another way gets one only if its middle lies below that band's top, so a lower way can be missed. A band starts with 5 to 9 images between its ends, and has springs of 1 eV/Å² and the improved tangent. FIRE moves it to 0.3 eV/Å or for 25 steps, and then, with its top image climbing and looser limits for the others, to 0.04 eV/Å or for 80 steps. A band that passes a resting place is split there. A top image that hasn't settled is then moved on its own, by BFGS. A hop is given up if its ends relax to other places, if over 0.12 eV/Å is left on its top image, or if an atom jumps over 2.2 Å between images. In a larger cell BFGS relaxes each form and saddle to 0.01 eV/Å or for 110 steps, with a saddle kept from moving along its unstable mode, or along its band if none is found. It counts as lost there if its fastest atom's distance to one of its 4 nearest neighbours changes by over 0.3 Å. Any band still running 120 minutes into the search is stopped, and so is any relaxation at 180 minutes.", "Fixed settings of the denser bands in PET-MAD: up to 12 hops that still have no saddle, and may decide the easiest path or the barrier that was asked for, get such bands from two starts, and keep the lower. Those have 7 to 35 images between their ends, whatever number the run has set, and springs of 5 eV/Å². FIRE moves them whole for up to 250 steps, and only then do their top images climb, by BFGS. They are given up 220 minutes into the search, and in this potential the search's other two limits on time are 180 minutes longer than usual.", "Fixed settings of DFT's correction of a hop: it takes up to 10 quasi-Newton steps, which start from the potential's force constants and move no atom over 0.2 Å. They end once the next is predicted to change the energy by under 0.02 eV, or 0.06 after the last that is allowed, and that change is added. A saddle whose first forces reach 0.15 eV/Å (rms) is also tested by a step off it, if any step is left. HSE06 takes its own such steps after the semilocal functional's, from that one's geometry and force constants wherever it has settled the cell.", "The remaining notes are on the crystal's structure and ground state.", "The gap in r²SCAN is typically 20 to 30% too narrow, by our tests."], "values": {"barrier_eV": 0.84, "path_crosses_the_crystal": "along a", "hops_calculated_in_DFT": [{"between": "two Sr sites", "length_Å": 4.7, "direction": "along a", "saddle_above_the_lowest_form_eV": 0.84}], "neighbours_of_the_moving_ion": {"at_the_limiting_saddle": "2 O at 2.88 to 3.02 Å and 3 Se at 2.95 to 3.03 Å", "nearest_other_atom_there": "Ge at 3.38 Å", "nearest_O_there_had_they_not_moved": "3.10 to 3.19 Å", "nearest_O_when_it_is_on_its_lattice_site": "1 at 2.49 Å"}, "size_correction_in_the_barrier_eV": -0.1, "by_the_learned_potential_alone": {"barrier_eV": 0.94, "energies_along_the_limiting_hop_without_size_correction_eV": [0.01, 0.16, 0.49, 0.83, 1.04, 0.95, 0.78, 0.55, 0.27, 0.1, 0.01], "limiting_hop_bows_by_Å": 0.4}}, "structure": {"cell": {"a": 4.695, "b": 8.38, "c": 12.666}, "sites": [["Sr", "4a", 0.0816, 0.0668, 0.146], ["Ge", "4a", 0.2325, 0.3393, 0.5671], ["O", "4a", 0.0209, 0.82, 0.0384], ["Se", "4a", 0.0777, 0.2502, 0.7297], ["Se", "4a", 0.079, 0.4132, 0.0324]], "relaxed_in": "r²SCAN", "starting_structure": "a calculated one from the Open Quantum Materials Database"}, "ground_state": {"method": "r²SCAN", "program": "dft", "energy_above_hull_meV_per_atom": 0, "magnetic_order": "none"}, "notes_on_the_results": {"notes": ["For comparison, r²SCAN by the DFT code puts the limiting saddle 0.86 eV above the same form of the vacancy, with the same correction for the cell's size, where HSE06 has 0.84. r²SCAN's forces were already small for the vacancy, which it left as the potential had relaxed it.", "On the vacancy as the potential had relaxed it, HSE06 found forces of 0.08 eV/Å (rms), and took 1 step, which moved atoms by up to 0.08 Å. On the saddle as r²SCAN had relaxed it, HSE06 found forces of 0.06 eV/Å (rms), and took 1 step, which moved atoms by up to 0.06 Å.", "Of 8 candidate hops, the potential has a finished band for 5. With no correction for the cell's size, it has the limiting hop's top at 1.04 eV. The lowest hops that this calculation left to the potential are one of 5.01 Å, with its top at 1.28 eV; one of 5.35 Å, at 1.84 eV; one of 6.62 Å, at 1.93 eV. Those with no finished band include one of 7.15 Å, whose roughly relaxed middle lies at 3.37 eV.", "HSE06's barrier was sought only for the easiest path. In the semilocal functional, the easiest path takes 0.86 eV, and joining hops into one network in all three directions takes 1.69 eV, by a calculation that rests partly on structures which only the potential relaxed.", "In the supercell the potential has 1.04 eV for the saddle that limits its own easiest path, and on the same structures, with no atom moved, a second potential, PET-OMat, has 0.78 eV."]}, "run_times": {"this_property": ["HSE06 single point (20 atoms, 8 k-points): 32 s on 16 vCPUs (AMD EPYC).", "HSE06 single point, 4 runs (79 atoms, 1 k-point, charged cell): 76 to 79 s each on 32 vCPUs (AMD EPYC), summing to 5.2 min.", "r²SCAN single point, 4 runs: from 14 s (20 atoms, 8 k-points) to 45 s (79 atoms, 1 k-point, charged cell) on 4 vCPUs (AMD EPYC), summing to 2.4 min.", "The learned potential PET-MAD, relaxations and nudged elastic bands for a vacancy's hops, then single points of the smaller cell in PET-OMat (79 atoms, at least 5 paths, minima and saddles relaxed again with 319 atoms): 5.2 min on 16 vCPUs (AMD EPYC).", "The learned potential PET-MAD, finite-difference Hessian to precondition DFT's steps, 2 runs (79 atoms): 48 to 50 s each on 4 vCPUs (AMD EPYC).", "Together these used 4.6 vCPU-hours."]}}